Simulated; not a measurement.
{"subject": "Segregation of F as an interstitial to the coincidence interface of Al3Sc(111) with O-terminated α-quartz SiO2(0001)", "series": ["Guests as interstitials at the coincidence interface of Al3Sc(111) with O-terminated α-quartz SiO2(0001), in which the guest changes", "F as an interstitial at the interfaces of Al3Sc (L12), in which the other material or the faces that meet changes"], "method": "Plane-wave PAW r²SCAN, at a cutoff of 570 eV, with no spin–orbit coupling, zero-point energy or entropy. The periodic cell has 148 sites and one guest for every 0.87 nm² of the interface, 10.0 Å from its images. Its size is fixed, and its second interface, whose atoms are held, is 15.5 Å away across the Al3Sc. The learned potential PET-MAD proposed forms at the interface from 66 starts. r²SCAN relaxed 6 of those forms, mostly the likeliest to be lowest. The perfect crystal, in a cell of 108 sites, was searched likewise. The potential also started the guest on the host's sites, with that atom pushed into a hole or onto the face, and in further holes. Forms that DFT found lower from those are included. Throughout, the perfect crystal included, the guest is an added atom. It may prefer another sort of site, which isn't compared here. A guest beside a vacancy wasn't tried, and a large one may lie lower there. Nor was it tried on the sites of the SiO2 or inside that, where it may lie lower. Relaxations ran to 0.015 eV/Å, looser than the program's default, on 4 k-points with a Gaussian smearing of 0.25 eV. Each energy is a single point on 27 k-points, at a smearing of 0.15 eV, with a search for lower electronic states, extrapolated to no smearing. In those the program solves a few k-points and interpolates to the rest, which isn't its default, and the search's trials take a coarser mesh. The other cells' meshes are about as dense. The other methods are such single points on r²SCAN's lowest structures, scaled to their own volume of Al3Sc: PBEsol (510 eV, lengths × 0.9961) and RPBE (510 eV, lengths × 1.0128). Neighbours are an element's atoms up to 1.25 times as far as its nearest. A Bader charge is left out where the program warned that the basins are ill-defined. A segregation energy is a form's energy less that of the guest's lowest form in the perfect crystal, so a negative one means that the interface binds it. Whether the guest would dissolve or precipitate isn't tested.", "known_errors": "In our tests on 6 cases at interfaces, twice the area moved the lowest segregation energy by 0.04 eV on average (8% of the mean size, and at most 0.11 eV), and the change in the work of separation by 0.07 eV on average (8% of the mean size, and at most 0.18 eV). Harder searches on other potentials found a form over 0.05 eV lower, in the bulk or at the interface, in none of 20 random cases, and on the faces in 4 of 20. None of those tests had a compound wire or SiO2. An added guest in a conducting compound has many forms. ", "lab_check": "Too few measurements could be compared to pass or fail our segregation energies at interfaces. Against the only one, a loosely measured enthalpy at Al's interface with Al₂O₃, r²SCAN bound the guest too weakly, by 57% of the measured size.", "clean_interface": {"method": "r²SCAN", "surface_cells_of_wire_and_partner": [3, 4], "angle_between_their_shortest_lattice_vectors_deg": 30.0, "wire_strain_percent": 0, "partner_principal_strains_percent": [1.7, 1.7], "wire_thickness_A": 15.5, "partner_thickness_A": 10.6, "wire_atoms_in_a_full_layer": 12, "wire_atoms_added_at_the_interface": 8, "wires_outer_layers": [{"atoms": 8, "spacing_from_the_partners_first_layer_A": 1.27}], "pairs_across_the_interface": {"Al-O": {"shortest_A": 1.75, "within_2.24_A": {"pairs_per_nm2": 10.4, "mean_A": 1.86}}, "Al-Si": {"shortest_A": 2.98}, "Sc-O": {"shortest_A": 2.05, "within_2.83_A": {"pairs_per_nm2": 6.9, "mean_A": 2.21}}, "Sc-Si": {"shortest_A": 3.06, "within_3.37_A": {"pairs_per_nm2": 2.3, "mean_A": 3.07}}}, "parted_face": "The faces keep the interface's own arrangement or number of atoms, so they aren't both perfect.", "work_of_parting_one_layer_within_the_wire_J_m2": 2.08, "bonds_that_the_partners_bare_face_formed_A": {"O-O": [1.46, 1.61, 1.62]}, "partner": "Every layer of it has distorted, by 0.23 to 0.9 Å.", "found_by": "learned potentials' searches over translations and the number of the wire's formula units, with the lowest forms relaxed in r²SCAN. The orientation and termination were chosen, and the interface was kept sharp."}, "in_the_perfect_crystal": [{"form": "interstitial", "r²SCAN": {"nearest_site_of_the_clean_cell_A": 1.69, "guest_to_neighbours_A": {"Al": [1.94, 1.94, 1.94], "Sc": [2.19]}, "guest_Voronoi_volume_A3": 11.8, "largest_move_of_the_host_A": 0.26, "guest_Bader_charge_e": -1.12}}, {"form": "interstitial", "r²SCAN": {"nearest_site_of_the_clean_cell_A": 1.48, "guest_to_neighbours_A": {"Al": [1.82, 1.82], "Sc": [2.37, 2.37]}, "guest_Voronoi_volume_A3": 11.6, "largest_move_of_the_host_A": 0.35, "guest_Bader_charge_e": -1.1, "above_the_lowest_eV": 0.1}}], "at_the_interface": [{"form": "interstitial, on the plane", "such_places_per_nm2": 1.15, "r²SCAN": {"nearest_site_of_the_clean_cell_A": 2.19, "guest_to_neighbours_A": {"Sc": [2.03, 2.04], "O": [2.64, 2.68, 2.7, 2.83, 2.91, 2.99, 3.02]}, "guest_Voronoi_volume_A3": 16.2, "largest_move_of_the_host_A": 0.37, "segregation_energy_eV": -3.63}}, {"form": "interstitial, on the plane", "such_places_per_nm2": 1.15, "r²SCAN": {"nearest_site_of_the_clean_cell_A": 1.39, "guest_to_neighbours_A": {"Al": [1.81, 1.82]}, "guest_Voronoi_volume_A3": 14.7, "largest_move_of_the_host_A": 0.63, "segregation_energy_eV": -2.95}}, {"form": "interstitial, 0.2 Å from the plane", "such_places_per_nm2": 1.15, "r²SCAN": {"nearest_site_of_the_clean_cell_A": 1.95, "guest_to_neighbours_A": {"Al": [1.87, 1.91], "O": [2.31, 2.75]}, "guest_Voronoi_volume_A3": 15.5, "largest_move_of_the_host_A": 0.3, "segregation_energy_eV": -2.85}}, {"form": "interstitial, 0.2 Å from the plane", "such_places_per_nm2": 1.15, "r²SCAN": {"nearest_site_of_the_clean_cell_A": 2.24, "guest_to_neighbours_A": {"Al": [1.93, 1.96], "O": [2.47, 2.62, 2.66, 2.8, 2.85, 2.91], "Si": [2.61]}, "guest_Voronoi_volume_A3": 14.3, "largest_move_of_the_host_A": 0.46, "segregation_energy_eV": -2.7}}, {"form": "interstitial, 0.9 Å from the plane", "such_places_per_nm2": 1.15, "r²SCAN": {"nearest_site_of_the_clean_cell_A": 1.34, "guest_to_neighbours_A": {"Al": [1.76], "Sc": [2.24]}, "guest_Voronoi_volume_A3": 15.7, "largest_move_of_the_host_A": 0.69, "segregation_energy_eV": -2.68}}], "lowest_form": {"segregation_energy_eV": {"r²SCAN": -3.63, "PBEsol": -3.29, "RPBE": -3.32}, "agreement": "The methods agree on the sign. In r²SCAN, PBEsol and RPBE the interface binds the guest. They span 0.34 eV, or 9% of the largest."}, "cohesion": {"method": "The cell is parted between its two materials by 13 Å of vacuum, with a dipole correction, and relaxed. The change in the work of separation is the guest's energy on the faces less that in its lowest form at the interface (Rice and Wang's measure), so a positive one strengthens it and a negative one embrittles it. This is ideal brittle parting, with no plasticity, and it matters only as far as the guest gathers there. r²SCAN relaxed 5 of the potential's forms on the faces. The two materials stay joined at the cell's second interface.", "lab_check": "This sort missed its lab check, of the sign of a guest's effect on adhesion. With the guest in the lowest form that counted on either face, r²SCAN (in some cases r²SCAN+rVV10) had the right sign in 12 of 13 cases where it lowers a measured adhesion, and in 6 of 11 where it raises one (3 of 11 before we found values on oxides' faces unsound, and stopped counting them). With the guest kept on the wire's face those were 9 of 13 and 9 of 11. Most of the measurements are loose, and a bare face can be far more reactive than a real one.", "doubts": ["The bare oxygen-rich face is far more reactive than a real one, and the lowest way of pairing its oxygens wasn't searched for.", "Some of these results are doubtful; see the notes after them."], "with_the_guest_on_the_face_of_the_wire": {"form": "added, 1.1 Å beyond the outermost plane of the face of Al3Sc, with an atom of Al pushed out of its site", "r²SCAN": {"site_without_the_guest": {"neighbours": "5 Al at a mean 2.80 Å and 2 Sc at a mean 2.92 Å"}, "guest_to_the_pushed_atom_A": 4.21, "guest_off_that_site_A": 2.64, "guest_to_neighbours_A": {"Al": [1.79], "Sc": [2.06]}, "largest_move_of_the_host_but_for_the_pushed_atom_A": 0.28, "guest_Bader_charge_e": -0.91, "change_in_work_function_eV": 0.51, "segregation_energy_eV": -3.52}, "change_in_work_of_separation_eV_per_guest": {"r²SCAN": 0.11, "PBEsol": -0.07, "RPBE": -0.14}, "at_this_coverage": {"r²SCAN": {"J_m2": 0.02, "percent_of_the_clean_work": 0.3}}, "agreement": "The methods disagree on the sign. In PBEsol and RPBE it lowers the work of this parting, which may not be the easiest. In r²SCAN it raises the work of this parting, which may not be the easiest. They span 0.25 eV, or 179% of the largest."}, "with_the_guest_on_the_face_of_the_other_material": "No value is given. That parting may be the easier one.", "notes_on_the_results": {"doubts": ["In a form that counts on the faces, the pushed Al atom lies 4.2 Å from the guest. So they're nearly two separate defects, which may gain more by parting further than was allowed.", "In r²SCAN, PBEsol and RPBE, on the faces, the cell without the guest is magnetic, and the guest can change its moments.", "The clean Al3Sc parts more easily within itself, so this isn't where the joint would break, and its own atoms may also gain by staying on the other face.", "So its faces are metastable, and the value of a guest that disturbs them is unsure by up to about 3.8 eV."]}}, "structure": {"about": "The lowest form at the interface, relaxed in r²SCAN, in Å, from the guest outwards. The interface is normal to z.", "cell": [[8.669, 5.005, 0.0], [-8.669, 5.005, 0.0], [-0.989, 0.614, 26.076]], "atoms": "F 0.00 0.00 0.00; Sc 1.22 -1.60 -0.26; Sc -1.66 0.99 -0.65; O 1.43 -0.43 2.18; O -2.53 -0.76 0.40; O -0.63 -2.59 0.41; O 1.82 1.98 0.86; Si -1.74 -1.82 1.35; Si 2.44 0.64 1.45; O 2.88 -0.30 0.19; O -1.06 -1.06 2.59; O -1.16 2.78 0.24; Al -0.24 0.62 -3.17; Si 0.28 -0.54 3.32; Al 2.15 3.06 -0.46; Al 1.17 -1.84 -3.13; Al -0.31 3.88 -0.96; Sc -1.74 -1.84 -3.12; O -2.77 2.06 2.06; O 0.03 0.91 3.95; O 2.38 -3.29 0.29; Al -1.26 -3.77 -0.88; Al 2.60 0.68 -3.06; Al -4.01 -0.67 -0.63; Si -2.12 3.41 1.40; O -2.76 -2.94 1.91; O 3.58 0.99 2.52; Al -3.19 0.66 -3.13; Al 4.45 -0.68 -0.65; Sc 1.15 3.14 -3.18; Al -1.73 3.08 -3.13; O 0.75 -1.60 4.45; O -1.22 4.14 2.52; Al -4.84 1.75 -1.00; O -3.21 0.60 4.17; Si -3.82 1.76 3.24; Al -0.16 -4.31 -3.22; Si 0.54 2.07 4.96; O 0.72 3.47 4.16; Sc 4.06 -1.79 -3.24; O -5.42 -0.75 0.60; O 5.45 -0.63 0.79; Si 0.15 4.62 3.18; Sc 1.17 -0.17 -5.54; O -0.16 -4.04 4.00; Al -1.73 -0.18 -5.49; Al -4.66 -1.90 -2.89; O -5.18 1.17 2.59; Al -0.32 2.30 -5.50; Si 0.54 -3.08 5.09; O -4.18 -1.89 3.83; Si 4.88 1.71 3.11; Si -3.62 -0.79 4.87; Al -0.29 -2.68 -5.50; O 1.98 1.66 5.56; O -2.28 -1.37 5.55; Al 5.49 0.69 -2.90; Si -6.08 0.54 1.41; O 4.64 -1.89 4.10; Al 2.60 2.33 -5.50; O -0.55 2.19 6.14; Al 2.58 -2.70 -5.50; Al -3.17 2.31 -5.52; Al 4.04 -0.15 -5.50; Al -3.18 -2.68 -5.45; Al -6.07 0.66 -3.13; O 5.50 0.67 4.18; O 3.74 -0.25 5.92; O -0.41 -2.99 6.40; Si 5.04 -0.62 5.05; Sc -4.62 -0.19 -5.49; Si 2.68 0.69 6.66; Si -1.58 -1.98 6.86; O 1.57 -0.24 7.36; O -4.75 -0.48 5.98; O -7.45 -0.02 2.02; Si -1.54 3.09 7.04; O -0.97 -0.80 7.75; Al -0.28 -1.00 -7.87; Al 1.16 1.50 -7.87; Sc -1.73 1.48 -7.85; Al 2.61 -1.00 -7.88; Si 0.37 -0.21 8.44; Al -3.17 -1.01 -7.84; O -2.59 2.16 7.86; O 3.39 1.67 7.74; O -2.70 -2.75 7.74; Sc 1.16 -3.50 -7.86; O -6.70 1.27 5.47; Al -1.73 -3.51 -7.83; O 6.28 -0.97 6.02; Al -0.29 4.00 -7.84; Sc 6.91 -0.17 -5.46; Si -5.86 0.50 6.61; Sc 4.05 1.51 -7.85; O -0.65 4.01 8.04; O 0.08 1.27 8.96; O -5.17 1.66 7.48; Al -4.62 1.50 -7.87; Al -7.51 -0.19 -5.53; Al 5.49 -1.00 -7.85; Si -4.09 2.34 8.47; Si 0.80 4.39 8.65; O 0.77 -1.19 9.70; O 4.33 -1.14 8.86; Al -6.05 -1.00 -7.88; Si 4.60 2.29 8.59; O -6.83 -0.48 7.44; Al -0.27 0.64 -10.21; O -4.54 -1.36 9.32; Al 1.17 -1.83 -10.25; O 1.31 3.33 9.87; Sc -1.74 -1.86 -10.20; Al 2.59 0.66 -10.25; Al -3.20 0.65 -10.21; Sc 1.16 3.18 -10.23; Al 0.09 1.95 10.61; Al -1.73 3.15 -10.17; O -4.23 1.46 9.89; Al -0.29 -4.34 -10.18; O 4.79 1.34 9.95; Sc 4.05 -1.83 -10.23; Al 1.78 -0.42 11.10; Sc 0.18 -2.84 10.97; Al -4.62 -1.85 -10.24; Al 4.45 -0.44 10.52; Al -1.58 -0.48 11.32; Al -4.13 -0.30 10.75; Al 5.47 0.67 -10.21; Sc 2.99 2.21 11.06; Sc -2.67 2.08 11.33; Al -6.06 0.67 -10.24; Al -2.61 -3.01 11.28; Al -1.42 4.52 11.30; O -7.79 0.71 9.58; Al -1.73 -0.17 -12.47; Al -0.30 2.36 -12.49; Sc 1.15 -0.12 -12.71; Al -5.49 2.21 11.33; Al -0.26 -2.70 -12.53; Al 2.60 2.33 -12.61; Al -3.18 2.30 -12.52; Al 2.58 -2.65 -12.60; Al 4.07 -0.12 -12.61; Al -7.17 -0.27 11.18; Al -3.12 -2.69 -12.68; Sc -4.62 -0.23 -12.66; Sc 6.91 -0.21 -12.45; Al -7.55 -0.15 -12.63"}, "run_times": ["relaxations with the learned potential PET-MAD, which propose the guest's sites, 4 runs (108 to 148 atoms): 115 to 726 s each on 16 vCPUs (AMD EPYC).", "r²SCAN relaxation, 16 runs (108 to 149 atoms): 80 to 744 s each on 8 vCPUs (AMD EPYC, Intel Xeon).", "r²SCAN single point, with a search for lower electronic states, in the DFT code, 3 runs (108 to 109 atoms): 279 to 431 s each on 8 vCPUs (AMD EPYC).", "PBEsol stresses of the perfect crystal, for its lattice, in the DFT code (4 atoms): 5 s on 16 vCPUs (AMD EPYC).", "PBEsol single point, with a search for lower electronic states, in the DFT code, 2 runs (108 to 109 atoms): 109 to 113 s each on 8 vCPUs (AMD EPYC).", "RPBE stresses of the perfect crystal, for its lattice, in the DFT code (4 atoms): 5 s on 16 vCPUs (AMD EPYC).", "RPBE single point, with a search for lower electronic states, in the DFT code, 2 runs (108 to 109 atoms): 134 to 137 s each on 8 vCPUs (AMD EPYC).", "r²SCAN single point, with a search for lower electronic states, in the DFT code, 6 runs (148 to 149 atoms): 450 to 764 s each on 16 vCPUs (AMD EPYC, Intel Xeon).", "PBEsol single point, with a search for lower electronic states, in the DFT code, 4 runs (148 to 149 atoms): 19 to 33 s each on one H200.", "RPBE single point, with a search for lower electronic states, in the DFT code, 4 runs (148 to 149 atoms): 18 to 37 s each on one H200.", "r²SCAN relaxation, 5 runs (148 to 149 atoms): 22 to 26 s each on one H200.", "r²SCAN relaxation, 3 runs (148 to 149 atoms): 28 to 41 s each on one H100.", "r²SCAN single point, with a search for lower electronic states, in the DFT code, 2 runs (148 to 149 atoms): 64 to 70 s each on one H200.", "r²SCAN single point, with a search for lower electronic states, in the DFT code (149 atoms): 80 s on one H100.", "PBEsol single point, with a search for lower electronic states, in the DFT code (149 atoms): 49 s on one H100.", "RPBE single point, with a search for lower electronic states, in the DFT code (149 atoms): 46 s on one H100."]}